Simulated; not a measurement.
{"formula": "CaCu2F9", "space_group": "P321", "property": "relaxed structure and formation energy", "method": {"name": "r²SCAN", "program": "dft", "known_error": "On oxides and halides in our tests, it missed measured formation enthalpies by 0.07 eV per atom and volumes by 1% on average. Its competing phases and elements may have used one too. Put on one zero, their energies agreed within 0.13 meV per atom in nine of ten, but about one magnetic run in fifty ended in another state."}, "notes": ["A learned potential took the relaxation's first steps, and DFT finished it. No distortion of lower symmetry was looked for, except any that an order of spins or orbitals brings, so the crystal may be unstable against one.", "The hull is built from a list of measured and predicted phases of these elements, in the same method. Most of those were relaxed by a learned potential and then loosely by DFT, which in a few left the potential's cell as it was.", "In our tests the cohesive energies of 22 transition metals missed by 0.4 eV per atom on average, and a compound carries its elements' errors in proportion.", "A label such as F1 counts that element's sites, in the structure's order.", "The formation energy is relative to fcc Ca, fcc Cu and F₂ molecules.", "Our list of phases has no other structure of this formula, so none was compared.", "Its gap is called direct or indirect in the zone of the magnetic cell, which is twice as large as the crystal's primitive cell and folds its bands.", "r²SCAN can choose the wrong magnetic order, or give one to a crystal that really has none."], "caution": "Some of these results are doubtful; see the notes after them.", "structure": {"cell": {"a": 4.911, "c": 7.19}, "sites": [["Ca", "1a", 0, 0, 0], ["Cu", "2d", "1/3", "2/3", 0.3521], ["F", "3f", 0.6365, 0, 0.5], ["F", "6g", 0.0352, 0.365, 0.2032]], "relaxed_in": "r²SCAN", "before_relaxation": {"source": "a calculated one, made by putting other elements into a structure from the Materials Project or the Crystallography Open Database and relaxing it with the learned potential PET-OMat", "space_group": "P321", "cell": {"a": 5.2, "c": 7.199}, "sites": [["Ca", "1a", 0, 0, 0], ["Cu", "2d", "1/3", "2/3", 0.3522], ["F", "3f", 0.6039, 0, 0.5], ["F", "6g", 0.063, 0.3611, 0.2018]]}}, "values": {"formation_energy_eV_per_atom": -2.097, "energy_above_hull_meV_per_atom": 77, "cohesive_energy_eV_per_atom": 3.58, "band_gap_eV": 0.26, "gap_is_direct": true, "least_direct_gap_eV": 0.26, "density_g_per_cm3": 3.74, "volume_Å3_per_atom": 12.51, "magnetic_order": "antiferromagnetic", "kind_of_order_is_decided_in_this_method": true, "net_moment_μB_per_formula_unit": 0.0, "dimensions_of_bonding": 3, "is_polar": false, "nearest_neighbours_Å": {"Cu–F": 1.82, "Ca–F": 2.25}, "neighbours": {"Ca": "6 F at 2.25 Å [CaF₆ trigonal prism]", "Cu": "6 F (3 at 1.82 and 3 at 1.89 Å) [CuF₆ octahedron]", "F1": "2 Cu at 1.89 Å (139° apart)", "F2": "1 Cu at 1.82 Å and 1 Ca at 2.25 Å"}, "shortest_distances_of_other_pairs_Å": {"Cu–Cu": 3.54, "Ca–Cu": 3.8}, "lowest_mixture_of_other_formulas": [{"formula": "CuF3", "space_group": "R-3c", "share_of_atoms": 0.667, "formation_energy_eV_per_atom": -1.662, "structure_is_from": "our own calculations"}, {"formula": "CaF2", "space_group": "Fm-3m", "share_of_atoms": 0.25, "formation_energy_eV_per_atom": -4.245, "structure_is_from": "the Materials Project"}, {"formula": "F2", "space_group": "C2/c", "share_of_atoms": 0.083, "formation_energy_eV_per_atom": -0.048, "structure_is_from": "the Materials Project"}], "energy_above_that_mixture_meV_per_atom": 77}, "notes_on_the_results": {"notes": ["Through its 6 F, Ca shares corners with 6 Cu. Through its 6 F, Cu shares corners with 3 Ca and 3 Cu (Cu–F–Cu 139°).", "In its magnetic order, a distortion strains the crystal by up to 2.0% and shifts atoms by up to 0.06 Å, which is averaged out in the structure that is given. Before that averaging, Cu has 6 F at 1.79 to 1.95 Å.", "Without a U, the gap in r²SCAN of a compound with moments on an open d shell can be several times too narrow."]}, "run_times": {"relaxation_and_ground_state": ["r²SCAN single point, 7 runs (12 atoms): from 11 s (240 k-points, light settings) to 29 s (144 k-points, spin-polarised, light settings) on 4 vCPUs (AMD EPYC), summing to 2.3 min.", "r²SCAN single point, 15 runs (spin-polarised): from 11 s (24 atoms, 144 k-points, light settings) to 85 s (48 atoms, 72 k-points) on 16 vCPUs, summing to 6.9 min.", "r²SCAN relaxation, 3 runs (spin-polarised): from 23 s (12 atoms, 288 k-points, 8 steps) to 83 s (48 atoms, 36 k-points, 6 steps) on 16 vCPUs (AMD EPYC), summing to 2.9 min.", "r²SCAN single point with band energies, 2 runs (24 atoms, 144 k-points, spin-polarised): 51 s (bands at 31 k-points) and 1.7 min (bands at 154 k-points) on 16 vCPUs (AMD EPYC).", "Together these used 3.4 vCPU-hours."]}}